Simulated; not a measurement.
{"title": "First ligand exchange, on hydroxylated α-Al₂O₃(0001), with 15.3 bridging OH per nm²: InMe₃ binds at O–H and loses Me as CH₄", "sort": "first ligand exchange", "process": "Steps of this sort occur in a precursor's half-cycle of atomic layer deposition. These molecules and this surface are one of many combinations that were calculated for comparison, and need not be a working process.", "equation": "O–H* + InMe₃ → O–InMe₂* + CH₄", "notation": "A star marks what is bound to the surface. Me is methyl.", "surface": "hydroxylated α-Al₂O₃(0001), with 15.3 bridging OH per nm²", "molecules": ["InMe₃, trimethylindium (TMIn)", "CH₄, methane"], "series": [{"series": "on several surfaces: InMe₃ binds at X–H and loses Me as CH₄", "what_changes": "the surface", "here": "hydroxylated α-Al₂O₃(0001), with 15.3 bridging OH per nm²"}, {"series": "on hydroxylated α-Al₂O₃(0001), with 15.3 bridging OH per nm²: MMe₃ binds at O–H and loses Me as CH₄", "what_changes": "the central atom M", "here": "In"}, {"series": "on hydroxylated α-Al₂O₃(0001), with 15.3 bridging OH per nm²: InL₃ binds at O–H and loses L as HL", "what_changes": "the ligand L", "here": "Me"}, {"series": "on hydroxylated α-Al₂O₃(0001), with 15.3 bridging OH per nm²: a precursor of In binds at O–H and loses Me as CH₄", "what_changes": "the rest of the precursor", "here": "InMe₃"}, {"series": "on hydroxylated α-Al₂O₃(0001), with 15.3 bridging OH per nm²: InMe₃ loses one Me after another, the first as it arrives from the gas", "what_changes": "the number of ligands already lost", "here": 0}], "method": {"slab": "The slab was cut from the bulk crystal, with 4 Al–O₃–Al layers, of which the lowest is held. Each outer Al was replaced by three H. Its back is bare and relaxed. The cell has r²SCAN+rVV10's own lattice constants. For this record DFT relaxed all but the 35 held atoms of the slab's 154 (Al₄₉H₂₁O₈₄), in a periodic cell of 12.58 by 12.58 Å at 120° (1.37 nm²) that is 25 Å high.", "dft": "Plane-wave PAW DFT in our DFT code, with a cutoff of 540 eV (around which the plane waves fade out), the Γ point alone, Gaussian smearing of 0.01 eV and a dipole correction. Each gas is one molecule in a box, at the same cutoff. Structures were converged on r²SCAN+rVV10's own forces, to 0.03 eV/Å unless a doubt says otherwise, by our optimiser, in which a learned potential only chooses the next point. Each energy is then a single point with a search for lower electronic states, magnetic ones included. The values in HSE06-D3(BJ), rev-vdW-DF2, RPBE and ωB97M-V are such single points on r²SCAN+rVV10's structures, and not those methods' own minima or saddles. RPBE has no dispersion term, so can put a state that dispersion binds, as it does a large adsorbed molecule, far too high.", "search": "Paths were searched with the potential PET-MAD (PET-MAD-S 1.6, learned from r²SCAN without spin), with D3(BJ) added. From 28 choices of reacting atoms it relaxed 207 poses with the bonds half made, tried to climb from 32 of them to saddles, and drove the bonds from 20 other starts, and found 52 paths, repeats included. The choices were of these sorts: at an OH bonded to two Al, with that group's own hydrogen; at an OH bonded to two Al, with the proton of a neighbour, an OH bonded to two Al; at an OH bonded to two Al, with that group's own hydrogen, from a start that also touches an OH bonded to two Al. A second learned potential made 170 further searches for saddles and relaxed 200 poses of the adsorbed gas. 7 of the lowest paths were then tried in DFT. The record gives one that runs downhill from the gas if there is one, and otherwise the lowest, preferring those without side reactions. Each saddle has a negative curvature in DFT, and was followed down on both sides. A lower path, or another reaction altogether, may exist. Any barrier between the gas and the path's start wasn't searched for in DFT.", "zero_point_terms": "They are harmonic, from the vibrations of 20 atoms at and around the reacting bonds, with all the others held. Each is for r²SCAN+rVV10's own states, and needn't suit a method whose value is between others.", "warnings": "The optimiser's points go through the program's interface for dynamics, which can warn of a trajectory's energy whenever the search jumps to an unrelated structure. A real change of electronic state at a given structure shows against its single point, and is then listed as a doubt."}, "known_errors": ["This sort of step missed our check against measurements. Against 4 measured apparent activation energies, of silanes with silica's OH and of water with Al–CH₃, with zero-point terms added, r²SCAN+rVV10 was off by 0.27 eV on average (31% of their mean size), and too low in 2. On the same structures the error was 0.26 eV (30%) in HSE06-D3(BJ), 0.28 eV (33%) in rev-vdW-DF2, 0.48 eV (56%) in RPBE. Of 5 differences over 0.3 eV between those cases, r²SCAN+rVV10 had the right sign in 3, and was off by 0.45 eV (55%) on average. One reference was measured in supercritical CO₂, and one is our slope through two measured rates. No barrier of a metal precursor, or on a nitride, was checked. As a rough test of energies, one molecule's ligand exchanges in r²SCAN+rVV10 released this share of a whole cycle's measured heat, which includes the film's condensation: 72% for Al₂O₃.", "In 97 random steps of this kind, searched with one potential, a second search with twice the tries found a path more than 0.1 eV lower, or one with no barrier, in 16, where barriers averaged 0.9 eV. Three slower ones hadn't ended, and neither search can find a mechanism that wasn't among its routes.", "On our structures, mostly of non-metals, VASP's single points repeated 133 of r²SCAN+rVV10's barriers to 0.008 eV on average (1% of their mean size), and 159 reaction energies to 0.012 eV (1%). A finer k-mesh moved such values by under 0.01 eV on average (under 1%), and by 0.17 eV at most.", "Energies are electronic ones, extrapolated to no smearing, with no zero-point, thermal or entropy terms and no spin–orbit coupling. They hold for this slab and coverage, and the slab's size wasn't varied for this case."], "reacting_bonds": {"site_and_mechanism": "at an OH bonded to two Al, with that group's own hydrogen, from a start that also touches an OH bonded to two Al", "bonds_to_form": ["H135–C156", "In155–O114"], "bonds_to_break": ["O114–H135", "In155–C156"], "pairs_that_the_search_drew_together": ["In155–O128"]}, "outcome": "One saddle was found on the path.", "values": [{"quantity": "barrier", "definition": "The energy of the saddle less that of the adsorbed complex. The path itself starts 0.06 eV above the latter, and no barrier between those two was calculated.", "eV": {"r²SCAN+rVV10": 1.01, "HSE06-D3(BJ)": 1.11, "rev-vdW-DF2": 1.03, "RPBE": 1.23, "ωB97M-V": 1.19}, "agreement": "The slab's 4 methods with dispersion span 0.18 eV, or 18% of r²SCAN+rVV10's value.", "zero_point_term_to_add_eV": {"r²SCAN+rVV10": -0.14}}, {"quantity": "saddle's energy from the gas", "definition": "The energy of the saddle less that of the reactants apart. It's negative where the saddle lies below the gas's level.", "eV": {"r²SCAN+rVV10": -0.28, "HSE06-D3(BJ)": -0.24, "rev-vdW-DF2": -0.03, "RPBE": 1.26, "ωB97M-V": -0.1}, "agreement": "The slab's 4 methods with dispersion agree on the sign, and span 0.25 eV, or 89% of r²SCAN+rVV10's value. RPBE, without dispersion, has the opposite sign to r²SCAN+rVV10.", "zero_point_term_to_add_eV": {"r²SCAN+rVV10": -0.08}}, {"quantity": "reverse barrier", "definition": "The energy of the saddle less that of the path's end.", "eV": {"r²SCAN+rVV10": 1.49, "HSE06-D3(BJ)": 1.53, "rev-vdW-DF2": 1.5, "RPBE": 1.75, "ωB97M-V": 1.63}, "agreement": "The slab's 4 methods with dispersion span 0.14 eV, or 9% of r²SCAN+rVV10's value.", "zero_point_term_to_add_eV": {"r²SCAN+rVV10": -0.12}}, {"quantity": "adsorption energy", "definition": "The energy of the adsorbed complex less that of the reactants apart. It's negative where the gas binds, before it reacts. Only places near the reacting sites were searched.", "eV": {"r²SCAN+rVV10": -1.29, "HSE06-D3(BJ)": -1.35, "rev-vdW-DF2": -1.06, "RPBE": 0.03, "ωB97M-V": -1.3}, "agreement": "The slab's 4 methods with dispersion agree on the sign, and span 0.29 eV, or 22% of r²SCAN+rVV10's value.", "zero_point_term_to_add_eV": {"r²SCAN+rVV10": 0.07}}, {"quantity": "reaction energy", "definition": "The energy of the products apart less that of the reactants apart. It's negative where the step releases energy. The surface after was relaxed from this path's end, and may not be in its lowest form.", "eV": {"r²SCAN+rVV10": -1.57, "HSE06-D3(BJ)": -1.58, "rev-vdW-DF2": -1.38, "RPBE": -0.64, "ωB97M-V": -1.53}, "agreement": "The slab's 4 methods with dispersion agree on the sign, and span 0.20 eV, or 13% of r²SCAN+rVV10's value. RPBE, without dispersion, has the same sign as r²SCAN+rVV10.", "zero_point_term_to_add_eV": {"r²SCAN+rVV10": 0.0}}, {"quantity": "reaction energy to the lowest product found", "definition": "The same equation's energy, to the lowest product of a separate search over sites and conformers, which a learned potential proposed and DFT relaxed. No path to that product was calculated. This case's series take this value. Its route or site, before it relaxed: at an OH bonded to two Al, with that group's own hydrogen, from a start that also touches an OH bonded to two Al. In it O114 is bonded to H135, Al110 and Al100; O121 is bonded to Al107, Al100 and In155; In155 is bonded to O121, C156, C164 and O128.", "eV": {"r²SCAN+rVV10": -1.67, "HSE06-D3(BJ)": -1.67, "rev-vdW-DF2": -1.45, "RPBE": -0.7, "ωB97M-V": -1.63}, "agreement": "The slab's 4 methods with dispersion agree on the sign, and span 0.22 eV, or 13% of r²SCAN+rVV10's value. RPBE, without dispersion, has the same sign as r²SCAN+rVV10."}, {"quantity": "reaction energy before anything leaves", "definition": "The energy of the path's end less that of the reactants apart.", "eV": {"r²SCAN+rVV10": -1.77, "HSE06-D3(BJ)": -1.77, "rev-vdW-DF2": -1.53, "RPBE": -0.49, "ωB97M-V": -1.73}, "agreement": "The slab's 4 methods with dispersion agree on the sign, and span 0.24 eV, or 14% of r²SCAN+rVV10's value. RPBE, without dispersion, has the same sign as r²SCAN+rVV10.", "zero_point_term_to_add_eV": {"r²SCAN+rVV10": 0.04}}, {"quantity": "desorption energy of what leaves", "definition": "The energy of the products apart less that of the path's end. It includes the surface's relaxation afterwards, and no barrier to it was searched for.", "eV": {"r²SCAN+rVV10": 0.2, "HSE06-D3(BJ)": 0.19, "rev-vdW-DF2": 0.15, "RPBE": -0.15, "ωB97M-V": 0.2}, "agreement": "The slab's 4 methods with dispersion agree on the sign, and span 0.05 eV, or 25% of r²SCAN+rVV10's value. RPBE, without dispersion, has the opposite sign to r²SCAN+rVV10.", "zero_point_term_to_add_eV": {"r²SCAN+rVV10": -0.04}}], "rate_constants": {"about": "log₁₀ of rates in s⁻¹ over one saddle at one site, by harmonic transition-state theory. Each takes its method's energies, and r²SCAN+rVV10's quantum vibrations of the atoms that the zero-point terms cover, with those under 50 cm⁻¹ raised to that. The spread is that of the methods with dispersion. It isn't the whole error, since tunnelling, other paths, anharmonic motion and the other atoms' entropy are left out. None is given where a barrier is too low for the theory, or from a molecule that the method binds by under 3kT. They haven't been checked against measurements, and aren't rates of growth or etching.", "tables": [{"of": "From the gas over the saddle. It's for a free site and an ideal gas at 1 Torr, and holds while adsorbed molecules mostly desorb again. None is given where they would mostly fill the site.", "rates": [{"celsius": 100, "log10_per_second": {"r²SCAN+rVV10": null, "HSE06-D3(BJ)": null, "rev-vdW-DF2": 0.1, "RPBE": -17.4, "ωB97M-V": null}}, {"celsius": 200, "log10_per_second": {"r²SCAN+rVV10": 2.5, "HSE06-D3(BJ)": 2.1, "rev-vdW-DF2": -0.2, "RPBE": -13.9, "ωB97M-V": 0.6}, "spread_in_decades": 2.7}, {"celsius": 300, "log10_per_second": {"r²SCAN+rVV10": 1.9, "HSE06-D3(BJ)": 1.6, "rev-vdW-DF2": -0.3, "RPBE": -11.6, "ωB97M-V": 0.4}, "spread_in_decades": 2.2}, {"celsius": 400, "log10_per_second": {"r²SCAN+rVV10": 1.5, "HSE06-D3(BJ)": 1.2, "rev-vdW-DF2": -0.3, "RPBE": -10.0, "ωB97M-V": 0.2}, "spread_in_decades": 1.8}]}, {"of": "From the adsorbed complex over the saddle. The molecule can desorb instead, so this doesn't rank gases by how readily they react.", "rates": [{"celsius": 100, "log10_per_second": {"r²SCAN+rVV10": 0.9, "HSE06-D3(BJ)": -0.4, "rev-vdW-DF2": 0.8, "RPBE": null, "ωB97M-V": -1.5}, "spread_in_decades": 2.4}, {"celsius": 200, "log10_per_second": {"r²SCAN+rVV10": 3.4, "HSE06-D3(BJ)": 2.4, "rev-vdW-DF2": 3.3, "RPBE": null, "ωB97M-V": 1.5}, "spread_in_decades": 1.9}, {"celsius": 300, "log10_per_second": {"r²SCAN+rVV10": 5.1, "HSE06-D3(BJ)": 4.3, "rev-vdW-DF2": 5.0, "RPBE": null, "ωB97M-V": 3.5}, "spread_in_decades": 1.6}, {"celsius": 400, "log10_per_second": {"r²SCAN+rVV10": 6.3, "HSE06-D3(BJ)": 5.5, "rev-vdW-DF2": 6.2, "RPBE": null, "ωB97M-V": 4.9}, "spread_in_decades": 1.4}]}, {"of": "Backwards from the path's end over the saddle. The molecule can desorb instead, so this doesn't rank gases by how readily they react.", "rates": [{"celsius": 100, "log10_per_second": {"r²SCAN+rVV10": -7.5, "HSE06-D3(BJ)": -8.0, "rev-vdW-DF2": -7.5, "RPBE": null, "ωB97M-V": -9.2}, "spread_in_decades": 1.7}, {"celsius": 200, "log10_per_second": {"r²SCAN+rVV10": -3.6, "HSE06-D3(BJ)": -4.0, "rev-vdW-DF2": null, "RPBE": null, "ωB97M-V": -5.0}}, {"celsius": 300, "log10_per_second": {"r²SCAN+rVV10": -1.1, "HSE06-D3(BJ)": -1.4, "rev-vdW-DF2": null, "RPBE": null, "ωB97M-V": -2.2}}]}]}, "states": {"about": "All of these are r²SCAN+rVV10's, unless a key names another method. An atom's number is its place in the cell, and a bonded neighbour is any atom within about 1.3 times the sum of the covalent radii, which at a saddle can be a mere contact. Energies count from the surface before the step, with any arriving gas far away. An imaginary wavenumber is from DFT's curvature along a direction that the optimiser's model gave, so its size is a lower limit. Stiff vibrations are the harmonic ones above 1300 cm⁻¹, of the atoms around the reacting bonds alone. A slab's gap and edges are those of the whole thin slab at its k-points, surface states and underside included, so they aren't the material's own. Where a molecule has no bound empty level, its LUMO is a state of its box. The dipole is the whole cell's, and is positive where its positive end is on top.", "in_order": [{"state": "the surface before the step", "is": "a minimum", "lengths_Å": {"O114–H135": 0.96}, "stiff_vibrations_per_cm": [3615, 3837], "bonded_neighbours_Å": {"O114": "H135 0.96, Al110 1.83, Al100 1.94", "O128": "H151 0.97, Al109 1.82, Al100 1.93", "H135": "O114 0.96"}, "bader_charges_e": {"O114": -1.43, "O128": -1.5, "H135": 0.57}, "gap_eV": {"r²SCAN+rVV10": 5.0, "HSE06-D3(BJ)": 5.69}, "band_edges_from_the_vacuum_eV": {"r²SCAN+rVV10": {"highest_filled": -5.57, "lowest_empty": -0.57}, "HSE06-D3(BJ)": {"highest_filled": -6.32, "lowest_empty": -0.63}}, "dipole_e_Å": 0.84}, {"state": "the arriving gas", "is": "a molecule of InC₃H₉", "lengths_Å": {"In155–C156": 2.17}, "bonded_neighbours_Å": {"In155": "C156 2.17, C160 2.17, C164 2.17", "C156": "H159 1.09, H158 1.09, H157 1.09, In155 2.17"}, "bader_charges_e": {"In155": 1.23, "C156": -0.38}, "homo_lumo_gap_eV": {"r²SCAN+rVV10": 4.75, "HSE06-D3(BJ)": 5.39}}, {"state": "the adsorbed complex", "is": "a minimum off the path, the lowest that was found with the gas whole, which may lie at another site", "energy_eV": -1.29, "lengths_Å": {"In155–C156": 2.19, "In155–O129": 2.33, "In155–Al110": 3.61}, "bonded_neighbours_Å": {"Al110": "O124 1.81, O114 1.82, O129 1.87, O93 1.90, O89 1.92, O81 1.92", "O129": "H152 0.98, Al110 1.87, Al101 2.04, In155 2.33", "In155": "C164 2.19, C156 2.19, C160 2.20, O129 2.33", "C156": "H159 1.09, H157 1.09, H158 1.09, In155 2.19"}, "bader_charges_e": {"Al110": 2.6, "O129": -1.47, "In155": 1.33, "C156": -0.39, "sum over the atoms from the gas": -0.03}, "gap_eV": {"r²SCAN+rVV10": 4.95, "HSE06-D3(BJ)": 5.45}, "dipole_e_Å": 0.48, "other_bonds_since_the_reactants": "O129–In155 formed"}, {"state": "the path's start", "is": "a minimum", "energy_eV": -1.23, "lengths_Å": {"H135–C156": 3.03, "In155–O114": 2.35, "O114–H135": 0.98, "In155–C156": 2.2, "In155–O128": 3.29}}, {"state": "the saddle", "is": "a saddle", "energy_eV": -0.28, "lengths_Å": {"H135–C156": 1.48, "In155–O114": 2.32, "O114–H135": 1.18, "In155–C156": 2.47, "In155–O128": 2.36}, "angles_deg": {"O114–H135–C156": 170, "In155–C156–H135": 58, "H135–O114–In155": 64, "C156–In155–O114": 67}, "imaginary_wavenumber_per_cm": 1183, "bonded_neighbours_Å": {"O114": "H135 1.18, Al110 1.82, Al100 1.93, In155 2.32", "O128": "H151 0.98, Al109 1.85, Al100 2.01, In155 2.36", "H135": "O114 1.18, In155 2.10", "In155": "H135 2.10, C160 2.17, C164 2.18, C156 2.47, O114 2.32, O128 2.36", "C156": "H158 1.09, H159 1.09, H157 1.10, In155 2.47"}, "bader_charges_e": {"O114": -1.51, "O128": -1.48, "H135": 0.49, "In155": 1.47, "C156": -0.42}, "gap_eV": {"r²SCAN+rVV10": 4.43, "HSE06-D3(BJ)": 4.96}, "dipole_e_Å": 0.52}, {"state": "the path's end", "is": "a minimum", "energy_eV": -1.77, "lengths_Å": {"H135–C156": 1.09, "In155–O114": 2.08, "O114–H135": 2.72, "In155–C156": 3.46, "In155–O128": 2.27}, "bonded_neighbours_Å": {"O114": "Al110 1.79, Al100 1.88, In155 2.08", "O128": "H151 0.98, Al109 1.85, Al100 2.09, In155 2.27", "H135": "C156 1.09", "In155": "O114 2.08, O128 2.27, C160 2.17, C164 2.19", "C156": "H157 1.09, H158 1.09, H159 1.09, H135 1.09"}, "bader_charges_e": {"O114": -1.55, "O128": -1.47, "H135": 0.01, "In155": 1.5, "C156": -0.01}, "gap_eV": {"r²SCAN+rVV10": 4.85, "HSE06-D3(BJ)": 5.49}, "dipole_e_Å": 0.71}, {"state": "the surface after the step", "is": "a minimum", "lengths_Å": {"In155–O114": 2.07, "In155–O128": 2.28}, "bonded_neighbours_Å": {"O114": "Al110 1.79, Al100 1.88, In155 2.07", "O128": "H151 0.98, Al109 1.86, Al100 2.09, In155 2.28", "In155": "O114 2.07, O128 2.28, C160 2.17, C164 2.19"}, "bader_charges_e": {"O114": -1.55, "O128": -1.47, "In155": 1.5}, "gap_eV": {"r²SCAN+rVV10": 4.84, "HSE06-D3(BJ)": 5.5}, "band_edges_from_the_vacuum_eV": {"r²SCAN+rVV10": {"highest_filled": -5.7, "lowest_empty": -0.86}, "HSE06-D3(BJ)": {"highest_filled": -6.4, "lowest_empty": -0.9}}, "dipole_e_Å": 0.7}, {"state": "the leaving gas", "is": "a molecule of CH₄", "lengths_Å": {"H135–C156": 1.09}, "bonded_neighbours_Å": {"H135": "C156 1.09", "C156": "H158 1.09, H159 1.09, H135 1.09, H157 1.09"}, "bader_charges_e": {"H135": -0.01, "C156": 0.02}, "homo_lumo_gap_eV": {"r²SCAN+rVV10": 9.74, "HSE06-D3(BJ)": 10.18}}]}, "structures": {"about": "Positions in Å of the reacting groups and the atoms that hold them, with the vacuum along +z. The slab is periodic in its plane, so two bonded atoms may be printed a cell apart. The minima and saddles are r²SCAN+rVV10's.", "the path's start": "Al100 1.79 5.19 11.40; Al109 3.57 3.14 11.73; Al110 2.74 7.81 11.71; O114 1.60 6.73 12.70; O128 3.16 4.68 12.61; H135 0.81 7.30 12.66; H151 3.92 5.29 12.64; In155 1.87 6.50 15.03; C156 0.52 8.15 15.56; H157 0.47 8.24 16.65; H158 -0.50 7.98 15.20; H159 0.91 9.10 15.17; C160 3.98 6.78 15.53; H161 4.09 6.56 16.60; H162 4.33 7.81 15.39; H163 4.64 6.10 14.99; C164 1.08 4.51 15.56; H165 1.22 4.44 16.64; H166 0.01 4.39 15.37; H167 1.63 3.68 15.10", "the saddle": "Al100 1.78 5.21 11.41; Al109 3.58 3.11 11.72; Al110 2.68 7.78 11.75; O114 1.65 6.63 12.70; O128 3.25 4.66 12.66; H135 1.15 7.01 13.71; H151 4.04 5.23 12.56; In155 2.48 5.69 14.64; C156 0.77 7.41 15.08; H157 0.94 7.09 16.12; H158 -0.31 7.32 14.94; H159 1.07 8.47 15.06; C160 4.26 6.58 15.51; H161 4.37 6.23 16.54; H162 4.16 7.66 15.54; H163 5.17 6.32 14.96; C164 1.38 3.99 15.48; H165 1.71 3.88 16.51; H166 0.30 4.19 15.50; H167 1.56 3.06 14.95", "the path's end": "Al100 1.77 5.22 11.39; Al109 3.58 3.10 11.72; Al110 2.64 7.76 11.76; O114 1.60 6.61 12.65; O128 3.28 4.64 12.71; H135 0.59 7.88 14.83; H151 4.09 5.19 12.59; In155 2.39 5.84 14.42; C156 0.32 8.23 15.83; H157 0.82 7.62 16.58; H158 -0.76 8.16 15.96; H159 0.64 9.27 15.94; C160 3.89 6.94 15.53; H161 3.80 6.72 16.60; H162 3.74 8.01 15.39; H163 4.90 6.67 15.22; C164 0.99 4.55 15.51; H165 1.20 4.66 16.57; H166 -0.05 4.86 15.34; H167 1.09 3.50 15.25"}, "run_times": ["search for the step's paths with the learned potential PET-MAD and D3(BJ) (167 atoms): 4,560 s on 16 vCPUs (AMD EPYC).", "first guesses at the step's saddles with the learned potential PET-MAD and D3(BJ) (167 atoms): 781 s on 16 vCPUs (AMD EPYC).", "searches for saddles and their ends with a learned potential, and not DFT, 3 runs (167 atoms): 34 to 153 s each on one shared H100.", "turning groups about their bonds, with no energies: 2 s on 4 vCPUs (AMD EPYC).", "relaxations with a learned potential, and not DFT, 2 runs (162 to 167 atoms): 29 to 38 s each on one shared H100.", "checks of the proposed structures with the learned potential PET-MAD and D3(BJ), 2 runs (167 atoms): 47 to 228 s each on 8 vCPUs (AMD EPYC, Intel Xeon).", "r²SCAN+rVV10 relaxation in our DFT code, with the learned potential PET-MAD choosing the steps, 10 runs (154 to 167 atoms): 34 to 104 s each on 16 vCPUs (AMD EPYC, Intel Xeon).", "r²SCAN+rVV10 single point in our DFT code, with a search for lower electronic states, 13 runs (154 to 167 atoms): 46 to 85 s each on 16 vCPUs (AMD EPYC, Intel Xeon).", "r²SCAN+rVV10 relaxation of a molecule in our DFT code, with the learned potential PET-MAD choosing the steps, 3 runs (5 to 13 atoms): 17 to 22 s each on 8 vCPUs (AMD EPYC).", "r²SCAN+rVV10 single point of a molecule in our DFT code, with a search for lower electronic states, 3 runs (5 to 13 atoms): 21 to 29 s each on 8 vCPUs (AMD EPYC, Intel Xeon).", "r²SCAN+rVV10 search for saddles and their ends in our DFT code, with the learned potential PET-MAD choosing the steps (167 atoms): 1,154 s on 16 vCPUs (AMD EPYC).", "search for the lowest product with the learned potential PET-MAD and D3(BJ) (167 atoms): 542 s on 16 vCPUs (AMD EPYC).", "rev-vdW-DF2 single point in our DFT code, with a search for lower electronic states, 2 runs (154 to 162 atoms): 30 to 51 s each on 16 vCPUs (AMD EPYC).", "RPBE single point in our DFT code, with a search for lower electronic states, 2 runs (154 to 162 atoms): 27 to 32 s each on 16 vCPUs (AMD EPYC).", "HSE06-D3(BJ) single point in our DFT code, with a search for lower electronic states (162 atoms): 19 s on one H200.", "ωB97M-V single point in our DFT code, with a search for lower electronic states, 2 runs (154 to 162 atoms): 21 to 27 s each on one H200.", "rev-vdW-DF2 single point of a molecule in our DFT code, with a search for lower electronic states, 2 runs (5 to 13 atoms): 10 to 50 s each on 8 vCPUs (AMD EPYC, Intel Xeon).", "RPBE single point of a molecule in our DFT code, with a search for lower electronic states, 2 runs (5 to 13 atoms): 7 to 12 s each on 8 vCPUs (AMD EPYC).", "HSE06-D3(BJ) single point of a molecule in our DFT code, with a search for lower electronic states, 2 runs (5 to 13 atoms): 10 to 27 s each on 8 vCPUs (AMD EPYC).", "ωB97M-V single point of a molecule in our DFT code, with a search for lower electronic states, 2 runs (5 to 13 atoms): 38 to 71 s each on 8 vCPUs (AMD EPYC).", "HSE06-D3(BJ) single point in our DFT code, with a search for lower electronic states (154 atoms): 18 s on one H100.", "rev-vdW-DF2 single points on 4 structures in our DFT code, with a search for lower electronic states (167 atoms): 158 s on 16 vCPUs (AMD EPYC).", "RPBE single points on 4 structures in our DFT code, with a search for lower electronic states (167 atoms): 175 s on 16 vCPUs (Intel Xeon).", "HSE06-D3(BJ) single points on 4 structures in our DFT code, with a search for lower electronic states (167 atoms): 62 s on one H200.", "ωB97M-V single points on 4 structures in our DFT code, with a search for lower electronic states (167 atoms): 97 s on one H200.", "r²SCAN+rVV10 force constants by finite differences in our DFT code, 5 runs (154 to 167 atoms): 297 to 996 s each on 16 vCPUs (AMD EPYC).", "r²SCAN+rVV10 force constants by finite differences in our DFT code, 2 runs (5 to 13 atoms): 62 to 747 s each on 8 vCPUs (AMD EPYC, Intel Xeon)."]}